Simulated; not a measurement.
{"formula": "Y5GeTe4", "space_group": "I4/m", "property": "relaxed structure and formation energy", "method": {"name": "r²SCAN+rVV10", "program": "dft"}, "notes": ["A learned potential took the relaxation's first steps, and DFT finished it. No distortion of lower symmetry was looked for, except any that an order of spins or orbitals brings, so the crystal may be unstable against one.", "The values with spin–orbit coupling rest on a further run, with no atom moved. All the others leave it out.", "The hull is built from a list of measured and predicted phases of these elements, in the same method. Most of those were relaxed by a learned potential and then loosely by DFT, which in a few left the potential's cell as it was.", "In our tests the cohesive energies of 22 transition metals missed by 0.4 eV per atom on average, and a compound carries its elements' errors in proportion.", "The states at the Fermi level are averaged over about 0.1 eV.", "A label such as Y1 counts that element's sites, in the structure's order.", "The formation energy is relative to hcp Y (ferromagnetic in r²SCAN+rVV10, unlike the real metal; the moments lower that metal by about 40 meV per Y atom), diamond Ge and trigonal Te.", "Our list of phases has no other structure of this formula, so none was compared."], "values": {"formation_energy_eV_per_atom": -1.54, "energy_above_hull_meV_per_atom": 13, "cohesive_energy_eV_per_atom": 5.12, "band_gap_eV": 0.0, "states_at_fermi_level_per_eV_per_atom": 0.46, "unenhanced_sommerfeld_coefficient_mJ_per_K2_per_mol_of_atoms": 1.08, "density_g_per_cm3": 6.03, "volume_Å3_per_atom": 28.31, "magnetic_order": "none", "formation_energy_with_spin_orbit_eV_per_atom": -1.533, "band_gap_with_spin_orbit_eV": 0.0, "states_at_fermi_level_with_spin_orbit_per_eV_per_atom": 0.46, "dimensions_of_bonding": 3, "is_polar": false, "nearest_neighbours_Å": {"Y–Ge": 2.82, "Y–Te": 3.06}, "neighbours": {"Y1": "2 Ge at 3.04 Å and 4 Te at 3.08 Å", "Y2": "1 Ge at 2.82 Å and 5 Te at 3.06 to 3.20 Å", "Ge": "6 Y (4 at 2.82 and 2 at 3.04 Å) [octahedron]", "Te": "6 Y at 3.06 to 3.20 Å"}, "shortest_distances_of_other_pairs_Å": {"Y–Y": 3.99}, "lowest_mixture_of_other_formulas": [{"formula": "Y6GeTe5", "space_group": "C2/m", "share_of_atoms": 0.8, "formation_energy_eV_per_atom": -1.56, "structure_is_from": "Alexandria"}, {"formula": "Y3GeTe2", "space_group": "C2/m", "share_of_atoms": 0.2, "formation_energy_eV_per_atom": -1.526, "structure_is_by_analogy": true}], "energy_above_that_mixture_meV_per_atom": 13}, "structure": {"cell": {"a": 9.648, "c": 6.082}, "sites": [["Y", "2a", 0, 0, 0], ["Y", "8h", 0.2243, 0.4033, 0], ["Ge", "2b", 0, 0, 0.5], ["Te", "8h", 0.0923, 0.6943, 0]], "relaxed_in": "r²SCAN+rVV10", "before_relaxation": {"source": "a calculated one from the Alexandria database", "space_group": "I4/m", "cell": {"a": 9.723, "c": 6.099}, "sites": [["Y", "2a", 0, 0, 0], ["Y", "8h", 0.2256, 0.4028, 0], ["Ge", "2b", 0, 0, 0.5], ["Te", "8h", 0.0919, 0.6938, 0]]}}, "notes_on_the_results": {"notes": ["Through its 4 Te, Y1 shares edges with 4 Y, and corners with 12 Y (Y–Te–Y 85 to 172°). Through its 5 Te, Y2 shares edges with 8 Y, and corners with 9 Y (Y–Te–Y 80 to 178°). That count leaves out Ge.", "The relaxed crystal is itself among the listed phases, one from Alexandria.", "No lower state came from starting with parallel or opposed spins."], "on_the_method": {"known_error": "On compounds with a large volume per atom in our tests, it missed measured formation enthalpies by 0.06 eV per atom and volumes by 1.7% on average. Its competing phases and elements may have used any of our builds. Put on one zero, their energies agreed within 0.13 meV per atom in nine of ten, but about one magnetic run in fifty ended in another state."}}, "run_times": {"relaxation_and_ground_state": ["The learned potential PET-MAD, first guess at the structure, which DFT may not use (10 atoms): 10 s on 4 vCPUs (Intel Xeon).", "r²SCAN+rVV10 single point, 9 runs: from 11 s to 82 s (both of those: 10 atoms, 108 k-points, spin-polarised, light settings) on 4 vCPUs, summing to 4.0 min.", "r²SCAN+rVV10 single point, 2 runs (spin-polarised, light settings): 3 s (10 atoms, 108 k-points) and 3 s (20 atoms, 54 k-points) on one H100 GPU.", "r²SCAN+rVV10 relaxation (10 atoms, 160 k-points, 5 steps): 31 s on 4 vCPUs (Intel Xeon 6975P-C).", "r²SCAN+rVV10 single point with band energies (10 atoms, 160 k-points, bands at 112 k-points): 48 s on 4 vCPUs (Intel Xeon Platinum 8259CL).", "r²SCAN+rVV10 single point with density of states (10 atoms, 81 k-points, 648-point k-mesh for the density of states): 40 s on 4 vCPUs (Intel Xeon Platinum 8124M).", "r²SCAN+rVV10+SOC single point with density of states (10 atoms, 81 k-points, 648-point k-mesh for the density of states): 23 s on 16 vCPUs (Intel Xeon).", "Together these used 31 vCPU-minutes and 6 s of an H100."]}}